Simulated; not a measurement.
{"title": "H₂O breaking the Ge–Ge chain bond of (*Ge)(*GeH)₂Ge(CH₃), on Ge(110), with one H on each top Ge atom", "sort": "cleavage of a chain bond", "process": "chemical etching, by neutral molecules or atoms in a vacuum, with no ions, light or solvent", "equation": "(*Ge)(*GeH)₂Ge(CH₃) + H₂O(g) → (*Ge)(*GeH)Ge(CH₃)(OH) + *GeH₂", "notation": "A star marks an atom that is bound to the rest of the solid, a dot a dangling bond, and (g) one molecule or atom in the gas.", "surface": "Ge(110), with one H on each top Ge atom. On the reacting Ge atom, CH₃ took the place of H.", "molecules": ["H₂O, water"], "series": [{"series": "A molecule breaks one of a surface atom's bonds (the proton's relay: none; the surface: Ge(110), with one H on each top Ge atom; the site: 1; the bond: to *GeH (a chain bond); the atom's end groups: (CH₃); the atom's bonds to the solid: 3)", "what_changes": "the etchant", "here": "H₂O"}, {"series": "A molecule breaks one of a surface atom's bonds (the etchant: H₂O; the proton's relay: none; the surface: Ge(110), with one H on each top Ge atom; the site: 1; the bond: to *GeH (a chain bond); the atom's bonds to the solid: 3)", "what_changes": "the atom's end groups", "here": "(CH₃)"}, {"series": "A molecule breaks one of a surface atom's bonds (the etchant: H₂O; the proton's relay: none; the atom's end groups: (CH₃); the atom's bonds to the solid: 3; the kind of bond: one to the solid)", "what_changes": "the surface and its site", "here": "Ge(110), with one H on each top Ge atom; site 1; (*Ge)(*GeH)₂Ge(CH₃); bond to *GeH (a chain bond)"}], "method": {"slab": "The slab was cut from the bulk crystal, with 5 atomic layers and an H-capped back. The lowest layer and its H are held. For this record DFT relaxed all but the 24 held atoms of the slab's 87 (Ge₆₀CH₂₆), in a periodic cell of 12.00 by 11.31 Å at 90° (1.36 nm²) that is 27.5 Å high. The cell's sides and the held atoms' places were set beforehand, with our DFT code, another plane-wave PAW code.", "dft": "Plane-wave PAW DFT in VASP 6.6.1, with a cutoff of 500 eV, a 2×2 mesh of k-points shifted from Γ by 0.5 and 0.5 of a step, Gaussian smearing of 0.01 eV and a dipole correction. Each gas is one molecule in a box, at the same cutoff. The PAW datasets are VASP's C_GW_new, Ge_GW, Ge_d, H_GW and O_GW_new, whose projectors are applied in real space on slabs. Of an element's two, the one with the d shell as valence is for its atoms in the bonds that the search named, those that leave, those bound to N, O or F before the step, and a gas's. Structures were converged on r²SCAN+rVV10's own forces, to 0.045 eV/Å unless a doubt says otherwise, by our optimiser, in which a learned potential only chooses the next point. A few later relaxations took BFGS steps instead. Each energy is then a single point from a fresh start, with its total moment held at a whole number. Where a closed shell on a slab had orbitals that polarise easily, or a narrow gap, a start with opposed moments was tried too, and a triplet if that won, if the gap was narrow or, in r²SCAN+rVV10, if one atom had filled and empty levels close together. A molecule with a small gap was tried at other total moments. Other methods began from r²SCAN+rVV10's moments, and on a slab kept an open shell's total. The lowest state is given, and that search can miss a lower one. The values in HSE06-D3(BJ), rev-vdW-DF2 and RPBE are such single points on r²SCAN+rVV10's structures, and not those methods' own minima or saddles. RPBE has no dispersion term, so can put a state that dispersion binds, as it does a large adsorbed molecule, far too high. Short launches in RPBE start each run, seed its spins, and print the charges of r²SCAN+rVV10's orbitals, which they then hold still. Their energies and forces, of which VASP can warn, aren't used. HSE06's exact exchange is on VASP's coarser grid (PRECFOCK = Fast), which by an estimate puts about 1% of such cases off by 0.02 to 0.05 eV, or over 10% of a small value.", "search": "Paths were searched with the potential PET-MAD (PET-MAD-S 1.6, learned from r²SCAN without spin), with D3(BJ) added. From 2 choices of reacting atoms it relaxed 120 poses with the bonds half made, tried to climb from 14 of them to saddles, and drove the bonds from 10 other starts, and found 7 paths, repeats included. 7 of the lowest paths were then tried in DFT. The record gives one that runs downhill from the gas if there is one, and otherwise the lowest, preferring those without side reactions. Each saddle has a negative curvature in DFT, and was followed down on both sides. A lower path, or another reaction altogether, may exist. Any barrier between the gas and the path's start wasn't searched for in DFT. Beside those counts, a second search from 26 new starts, with another learned potential, offered DFT two further paths. The lowest product was also sought by a second search, from new starts.", "clusters": "A value “on a cluster” is the slab's in HSE06-D3(BJ), plus the named method's less HSE06-D3(BJ)'s on CH18Ge6O, which is cut from each structure around the reacting atoms, with H on its 10 cut bonds. A gas is its own cluster. Those runs are PySCF's, all-electron and scalar-relativistic (X2C), with density fitting and no counterpoise correction. The functionals are in x2c-TZVPPall with added diffuse functions, and the VV10 and rVV10 terms are evaluated on densities that were converged without them. Whatever the cluster leaves out, such as most of a molecule's binding by dispersion, stays the hybrid's. As a test of the cut, the change from r²SCAN+rVV10 to HSE06-D3(BJ) in the reaction energy differs by 0.02 eV between cluster and slab, or 1% of that value. In six steps of deposition, ωB97M-V's values on a cluster lay a mean 0.07 eV (6%) from its values on the whole slab in our DFT code, mostly binding more, and 0.19 eV (25%) for one adsorption.", "zero_point_terms": "They are harmonic, from the vibrations of 16 atoms at and around the reacting bonds, with all the others held. DFT's are from central differences of 0.03 Å, which soften the turning of an X–H, so that a free H₂'s or HF's reads up to about 200i cm⁻¹. "}, "known_errors": ["Where 17 saddles from the same search were set against experiments, mostly for small molecules on silicon and metals, r²SCAN+rVV10's energy from the gas was off by 0.38 eV on average (70% of their mean size), and too low in 16. Against seven measured activation energies of eliminations from silanes, halodisilanes and germanes in the gas, r²SCAN+rVV10 with zero-point terms was off by 0.18 eV on average (8%), and missed our mark on the changes between like reactions (0.28 eV off, or about 100% of their mean size). On those molecules ωB97M-V (7%) and CCSD(T) (5%) met our marks. The highest step of one atom's removal didn't predict the measured activation energies of eight whole etches of Si and SiO₂, and missed our mark. Three of those, all by halogens or their atoms, had a stage for which no path to a stable product was found, and the other five were off by 0.8 eV on average (about 80%). These checks, and any counts of repeated searches, are from calculations in our DFT code, another code. The quickest 26 of 28 steps that were searched afresh in both codes had the same sort of outcome, though in one a search found only a part of the path. Their r²SCAN+rVV10 barriers and other energies differed by a mean 0.018 eV (under 2%), and by at most 0.05 eV but for two reaction energies (0.13 and 0.28 eV), whose searches probably found different products. The other 2 weren't compared.", "In a random 44 steps with a whole barrier, a harder search from another seed moved that by a mean 0.04 eV (3%), and lowered no highest saddle by over 0.05 eV, but in two it found only a barrier 0.3 or 0.5 eV (5 or 48%) higher. Of eight with a partial or stray path, it lowered one by 1.05 eV (75% of those barriers' mean). Of 11 with no barrier, it gave a saddle in one. ", "Energies are electronic ones, extrapolated to no smearing, with no zero-point, thermal or entropy terms and no spin–orbit coupling. They hold for this slab and coverage, and the slab's size wasn't varied for this case."], "doubts": ["Some of these results are doubtful; see the notes after them."], "reacting_bonds": {"mechanism_searched": "The reacting Ge atom gains OH, and the Ge atom from which it parts gains H.", "site_and_mechanism": "directly", "bonds_to_form": ["Ge49–O88", "Ge57–H89"], "bonds_to_break": ["O88–H89", "Ge49–Ge57"]}, "outcome": "One saddle was found on the path.", "values": [{"quantity": "barrier, for a part of the step"}, {"quantity": "saddle's energy from the gas, for a part of the step"}, {"quantity": "reverse barrier, for a part of the step"}, {"quantity": "adsorption energy", "definition": "The energy of the adsorbed complex less that of the reactants apart. It's negative where the gas binds, before it reacts. Only places near the reacting sites were searched.", "eV": {"r²SCAN+rVV10": -0.19, "HSE06-D3(BJ)": -0.18, "rev-vdW-DF2": -0.18, "RPBE": 0.0, "ωB97M-V on a cluster": -0.17}, "agreement": "The slab's 3 methods with dispersion agree on the sign, and span 0.01 eV, or 5% of r²SCAN+rVV10's value.", "zero_point_term_to_add_eV": {"r²SCAN+rVV10": 0.02}}, {"quantity": "reaction energy", "definition": "The energy of the path's end less that of the reactants apart. It's negative where the step releases energy. The product is the minimum in which this path ends, and may not be the lowest.", "eV": {"r²SCAN+rVV10": 1.39, "HSE06-D3(BJ)": 1.54, "rev-vdW-DF2": 1.45, "RPBE": 2.01, "ωB97M-V on a cluster": 1.45}, "agreement": "The slab's 3 methods with dispersion agree on the sign, and span 0.15 eV, or 11% of r²SCAN+rVV10's value. RPBE, without dispersion, has the same sign as r²SCAN+rVV10.", "zero_point_term_to_add_eV": {"r²SCAN+rVV10": 0.01}}, {"quantity": "reaction energy to the lowest product found", "definition": "The same equation's energy, to the lowest product found, which was built from another form of it by exchanging the places of unlike groups on one or two atoms, and relaxed by DFT. No path to that product was calculated. This case's series take this value. Its route or site: directly. In it Ge49 is bonded to O88, C84, Ge55 and Ge45; Ge57 is bonded to H80, H89, Ge40 and Ge51; O88 is bonded to H90 and Ge49; H89 is bonded to Ge57.", "eV": {"r²SCAN+rVV10": 1.1, "HSE06-D3(BJ)": 1.25, "rev-vdW-DF2": 1.16, "RPBE": 1.77}, "agreement": "The slab's 3 methods with dispersion agree on the sign, and span 0.15 eV, or 14% of r²SCAN+rVV10's value. RPBE, without dispersion, has the same sign as r²SCAN+rVV10."}], "notes": ["Where two minima follow each other on the path, the saddle between them wasn't located. They can differ in conformation or in bonding.", "No rate is given, since the barrier or the vibrations that were calculated don't support one."], "states": {"about": "All of these are r²SCAN+rVV10's, unless a key names another method. An atom's number is its place in the cell, and a bonded neighbour is any atom within about 1.3 times the sum of the covalent radii, which at a saddle can be a mere contact. Energies count from the surface before the step, with any arriving gas far away. An imaginary wavenumber is from DFT's curvature along a direction that the optimiser's model gave, so its size is roughly a lower limit. Stiff vibrations are the harmonic ones above 1300 cm⁻¹, of the atoms around the reacting bonds alone. A slab's gap and edges are those of the whole thin slab at its k-points, surface states and underside included, so they aren't the material's own. Those points omit Γ, so they can overstate even the slab's gap, and serve only to compare states. Where a molecule has no bound empty level, its LUMO is a state of its box. The dipole is the whole cell's, and is positive where its positive end is on top. Bader's charges are left out where their basins were doubtful, and on a slab with covalent bonds between like atoms, where their signs can mislead. Hirshfeld's are on another scale, and are usually several times smaller. ", "in_order": [{"state": "the surface before the step", "is": "a minimum", "lengths_Å": {"Ge49–Ge57": 2.43}, "stiff_vibrations_per_cm": [1435, 1437, 2033, 2036, 2055, 3026, 3121, 3130], "bonded_neighbours_Å": {"Ge49": "C84 1.97, Ge55 2.43, Ge57 2.43, Ge45 2.45", "Ge57": "H80 1.54, Ge40 2.43, Ge49 2.43, Ge51 2.44"}, "hirshfeld_charges_e": {"Ge49": 0.11, "Ge57": 0.05}, "gap_eV": {"r²SCAN+rVV10": 2.12, "HSE06-D3(BJ)": 2.47}, "band_edges_from_the_vacuum_eV": {"r²SCAN+rVV10": {"highest_filled": -4.87, "lowest_empty": -2.74}, "HSE06-D3(BJ)": {"highest_filled": -5.03, "lowest_empty": -2.56}}, "dipole_e_Å": 0.07}, {"state": "the arriving gas", "is": "a molecule of H₂O", "lengths_Å": {"O88–H89": 0.96}, "stiff_vibrations_per_cm": [1629, 3778, 3882], "bonded_neighbours_Å": {"O88": "H89 0.96, H90 0.96", "H89": "O88 0.96"}, "hirshfeld_charges_e": {"O88": -0.31, "H89": 0.15}, "homo_lumo_gap_eV": {"r²SCAN+rVV10": 7.19, "HSE06-D3(BJ)": 7.95}}, {"state": "the adsorbed complex", "is": "a minimum off the path, the lowest that was found with the gas whole, which may lie at another site", "energy_eV": -0.19, "lengths_Å": {"O88–H89": 0.96, "H90–H78": 2.06, "O88–H87": 2.53}, "bonded_neighbours_Å": {"H78": "Ge55 1.55", "H87": "C84 1.09", "O88": "H89 0.96, H90 0.96", "H89": "O88 0.96", "H90": "O88 0.96"}, "hirshfeld_charges_e": {"H78": -0.06, "H87": 0.04, "O88": -0.28, "H89": 0.15, "H90": 0.12}, "gap_eV": {"r²SCAN+rVV10": 2.12, "HSE06-D3(BJ)": 2.47}, "dipole_e_Å": -0.07}, {"state": "the path's start", "is": "a minimum", "energy_eV": -0.11, "lengths_Å": {"Ge49–O88": 4.76, "Ge57–H89": 4.18, "O88–H89": 0.96, "Ge49–Ge57": 2.43}}, {"state": "intermediate 1", "is": "a minimum", "energy_eV": 2.11, "lengths_Å": {"Ge49–O88": 2.03, "Ge57–H89": 1.96, "O88–H89": 1.04, "Ge49–Ge57": 3.6}}, {"state": "the saddle", "is": "a saddle", "energy_eV": 2.12, "lengths_Å": {"Ge49–O88": 1.93, "Ge57–H89": 1.76, "O88–H89": 1.19, "Ge49–Ge57": 3.73}, "angles_deg": {"H89–O88–Ge49": 101, "Ge57–Ge49–O88": 50, "O88–H89–Ge57": 160, "Ge49–Ge57–H89": 33}, "imaginary_wavenumber_per_cm": 463, "bonded_neighbours_Å": {"Ge49": "O88 1.93, C84 1.96, Ge55 2.43, Ge45 2.50", "Ge57": "H80 1.55, H89 1.76, Ge40 2.42, Ge51 2.46", "O88": "H90 0.97, H89 1.19, Ge49 1.93", "H89": "O88 1.19, Ge57 1.76"}, "hirshfeld_charges_e": {"Ge49": 0.26, "Ge57": -0.01, "O88": -0.19, "H89": 0.03}, "gap_eV": {"r²SCAN+rVV10": 1.96, "HSE06-D3(BJ)": 2.32}, "dipole_e_Å": 0.06}, {"state": "the path's end", "is": "a minimum", "energy_eV": 1.39, "lengths_Å": {"Ge49–O88": 1.8, "Ge57–H89": 1.53, "O88–H89": 2.48, "Ge49–Ge57": 3.81}, "bonded_neighbours_Å": {"Ge49": "O88 1.80, C84 1.96, Ge55 2.49, Ge45 2.49", "Ge57": "H89 1.53, H80 1.53, Ge40 2.40, Ge51 2.46", "O88": "H90 0.96, Ge49 1.80", "H89": "Ge57 1.53"}, "hirshfeld_charges_e": {"Ge49": 0.27, "Ge57": 0.1, "O88": -0.29, "H89": -0.06}, "gap_eV": {"r²SCAN+rVV10": 2.02, "HSE06-D3(BJ)": 2.38}, "dipole_e_Å": -0.09}]}, "structures": {"about": "Positions in Å of the reacting groups and the atoms that hold them, with the vacuum along +z. The minima and saddles are r²SCAN+rVV10's. The slab is periodic in its plane, so two bonded atoms may be printed a cell apart.", "the path's start": "Ge40 8.00 4.23 13.24; Ge45 6.00 0.01 13.27; Ge49 5.98 1.42 15.27; Ge51 10.01 1.44 15.19; Ge55 4.01 2.84 15.19; Ge57 7.99 2.80 15.22; H80 8.02 3.70 16.47; C84 5.88 0.35 16.93; O88 8.70 -0.05 18.90; H89 9.35 0.41 18.36; H90 8.48 -0.83 18.37", "the saddle": "Ge40 8.06 4.26 13.22; Ge45 5.96 -0.10 13.35; Ge49 5.41 0.87 15.58; Ge51 9.97 1.57 15.14; Ge55 4.02 2.84 15.25; Ge57 8.24 3.30 15.43; H80 9.16 4.36 16.09; C84 4.52 -0.04 17.08; O88 6.91 1.10 16.78; H89 7.34 2.13 16.40; H90 7.62 0.45 16.62", "the path's end": "Ge40 8.06 4.32 13.14; Ge45 5.93 -0.09 13.37; Ge49 5.54 0.83 15.65; Ge51 10.04 1.51 15.17; Ge55 4.09 2.81 15.28; Ge57 8.39 3.33 15.31; H80 9.13 4.37 16.16; C84 4.57 0.00 17.14; O88 7.07 0.70 16.60; H89 7.05 3.11 16.00; H90 7.85 1.02 16.14"}, "notes_on_the_results": {"doubts": ["Ge49–Ge57 parted between the path's start and intermediate 1, where no saddle was located, so the saddles given are those of other parts of the step.", "Intermediate 1 lies 2.22 eV above the path's start. No path up to it was converged, so a higher saddle may lie there."]}, "run_times": ["relaxations with the learned potential PET-MAD and D3(BJ) (87 atoms): 46 s on 8 vCPUs (AMD EPYC).", "search for the step's paths with the learned potential PET-MAD and D3(BJ) (90 atoms): 1,240 s on 16 vCPUs (AMD EPYC).", "starts for a second search with the learned potential PET-MAD and D3(BJ) (90 atoms): 160 s on 8 vCPUs (Intel Xeon).", "searches for saddles and their ends with a learned potential, and not DFT (90 atoms): 73 s on one shared H100.", "single points on a second search's paths with the learned potential PET-MAD and D3(BJ) (90 atoms): 67 s on 4 vCPUs (AMD EPYC).", "search for the lowest product with the learned potential PET-MAD and D3(BJ) (90 atoms): 387 s on 16 vCPUs (AMD EPYC).", "first guesses at the step's saddles with the learned potential PET-MAD and D3(BJ) (90 atoms): 332 s on 16 vCPUs (AMD EPYC).", "relaxations with a learned potential, and not DFT (90 atoms): 65 s on one shared H100.", "checks of the proposed structures with the learned potential PET-MAD and D3(BJ) (90 atoms): 16 s on 8 vCPUs (Intel Xeon).", "single points of a molecule or a capped cluster in HSE06-D3(BJ), ωB97M-V, r²SCAN+rVV10, in a triple-zeta basis, in PySCF, 4 runs (23 to 26 atoms): 156 to 303 s each on 16 vCPUs (AMD EPYC).", "single points of a molecule or a capped cluster in HSE06-D3(BJ), ωB97M-V, r²SCAN+rVV10, in a triple-zeta basis, in PySCF (3 atoms): 12 s on 8 vCPUs (AMD EPYC)."]}